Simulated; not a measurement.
{"material": "amorphous Ta₀.₇Dy₀.₃O₂.₂ on 4H-SiC", "family": "amorphous insulators on GaN and silicon carbide", "design": {"channel": "4H-SiC", "host": "Ta", "guest": "Dy", "share": 0.3, "nitrogen": 0}, "what": "one periodic stack of amorphous Ta₀.₇Dy₀.₃O₂.₂ and 4H-SiC(0001), with two interfaces", "formula": "Dy9Ta21C120H24O78Si120", "method": "Quenched from the melt with the learned potential PET-MAD, and partly relaxed in r²SCAN (our DFT code) with the channel's inner planes held. The barriers use this stack's line-up, HSE06 edges for the channel, and dielectric-dependent PBE0 edges for the vibrating glass. The channel is two mirrored halves, whose backs are capped with hydrogen and face each other across a gap.", "check_against_measurements": {"summary": "Barriers for holes were compared with 18 photoemission values from three groups, mostly of simple oxides on GaN. A change of insulator within one group's values was 0.63 eV off, against 1.03 eV for predicting no change, but among the metal oxides alone it was hardly better than predicting no change. Barriers for electrons failed the same check (1.6 eV off, no better than no change), and oxynitrides, the interface's own dipole and the other properties are unchecked.", "properties": {"barrier for holes": {"bar": "missed, with an error in a change of 0.63 eV, where 0.5 was allowed and predicting no change gives 1.03", "least_change_taken_as_resolved": "0.65 eV"}}, "failed": {"barrier for electrons": "an error in a change of 1.63 eV, against a bar of 0.50 and 1.60 for predicting no change"}}, "known_limit": "Against 12 measured cases on GaN and SiC, ten of this method's conduction edges were within about 0.8 eV, as often high as low. MgO's was about 3 eV too low, and that of an oxide of Al and Ti 1.5 eV too high. So a change in the barrier for electrons between insulators was no better than predicting none. Where our DFT code holds a lanthanide's 4f shell in the core, it uses pslibrary's PAW files with an added f projector. That projector was set by agreement with VASP, so a repeat in VASP isn't wholly independent.", "caveats": ["The learned potential treated Dy as Y. DFT has Dy with its 4f shell in the core, so the edges leave out any 4f levels.", "By our own rule, a cell is partly crystallised if its cations' strongest Bragg peak is over half a perfect crystal's. Glassy ones have 0.15 to 0.4 of it, and some lie between.", "The hybrid's gaps of these glasses can miss those of real films by about 2 eV either way. Silica's is 9.9 eV against a measured 8.9 (Afanas'ev and Stesmans, 2000), and MgO's barriers on GaN are 2.3 eV for holes and 0.1 for electrons, against a measured 1.2 and 2.8 (Supardan and colleagues, 2019)."], "quench_ps": 13.8, "partly_crystallised": false, "strongest_bragg_peak_of_the_cations": 0.261, "barriers_ev": {"electrons": 0.08, "holes": 2.619}, "r2scan_gap_at_one_k_point_ev": 1.966, "largest_force_left_ev_angstrom": 0.446, "structure_from_learned_potential": {"lattice_angstrom": [[9.228, 5.328, 0.0], [-9.228, 5.328, 0.0], [0.0, 0.0, 46.77]], "sites_fractional": [["Si", 0.0032, 0.4981, 0.5876], ["Si", 0.1669, 0.8336, 0.5879], ["Si", 0.0013, 0.003, 0.587], ["Si", 0.1686, 0.3341, 0.5868], ["Si", 0.3354, 0.6659, 0.5859], ["Si", 0.3334, 0.1656, 0.5873], ["Si", 0.502, 0.5004, 0.5858], ["Si", 0.671, 0.8364, 0.583], ["Si", 0.4995, 0.9977, 0.5863], ["Si", 0.6678, 0.3357, 0.5858], ["Si", 0.8347, 0.6677, 0.5852], ["Si", 0.8321, 0.1687, 0.5864], ["C", 0.169, 0.6672, 0.5735], ["C", 0.3327, 0.9987, 0.573], ["C", 0.1678, 0.1668, 0.5731], ["C", 0.3358, 0.5004, 0.5729], ["C", 0.5011, 0.8324, 0.5721], ["C", 0.5006, 0.3342, 0.5729], ["C", 0.6677, 0.6666, 0.5717], ["C", 0.8359, 0.0031, 0.5722], ["C", 0.6654, 0.1679, 0.5728], ["C", 0.836, 0.5006, 0.5731], ["C", 0.0012, 0.8354, 0.5733], ["C", 0.0012, 0.3332, 0.5726], ["Si", 0.1671, 0.6668, 0.5328], ["Si", 0.3327, 0.9996, 0.5327], ["Si", 0.1666, 0.1664, 0.5327], ["Si", 0.3334, 0.4998, 0.5323], ["Si", 0.4996, 0.8331, 0.5319], ["Si", 0.4998, 0.3332, 0.5324], ["Si", 0.6666, 0.6663, 0.5316], ["Si", 0.8344, 0.0011, 0.532], ["Si", 0.6664, 0.1672, 0.5324], ["Si", 0.834, 0.4998, 0.5324], ["Si", 0.0007, 0.8341, 0.5326], ["Si", 0.0002, 0.3334, 0.5326], ["C", 0.1667, 0.5, 0.5188], ["C", 0.3333, 0.8333, 0.5188], ["C", 0.1667, 1.0, 0.5188], ["C", 0.3333, 0.3333, 0.5188], ["C", 0.5, 0.6667, 0.5188], ["C", 0.5, 0.1667, 0.5188], ["C", 0.6667, 0.5, 0.5188], ["C", 0.8333, 0.8333, 0.5188], ["C", 0.6667, 1.0, 0.5188], ["C", 0.8333, 0.3333, 0.5188], ["C", 0.0, 0.6667, 0.5188], ["C", 0.0, 0.1667, 0.5188], ["Si", 0.1667, 0.5, 0.4783], ["Si", 0.3333, 0.8333, 0.4783], ["Si", 0.1667, 1.0, 0.4783], ["Si", 0.3333, 0.3333, 0.4783], ["Si", 0.5, 0.6667, 0.4783], ["Si", 0.5, 0.1667, 0.4783], ["Si", 0.6667, 0.5, 0.4783], ["Si", 0.8333, 0.8333, 0.4783], ["Si", 0.6667, 1.0, 0.4783], ["Si", 0.8333, 0.3333, 0.4783], ["Si", 0.0, 0.6667, 0.4783], ["Si", 0.0, 0.1667, 0.4783], ["C", 0.1667, 0.6667, 0.4648], ["C", 0.3333, 0.0, 0.4648], ["C", 0.1667, 0.1667, 0.4648], ["C", 0.3333, 0.5, 0.4648], ["C", 0.5, 0.8333, 0.4648], ["C", 0.5, 0.3333, 0.4648], ["C", 0.6667, 0.6667, 0.4648], ["C", 0.8333, 0.0, 0.4648], ["C", 0.6667, 0.1667, 0.4648], ["C", 0.8333, 0.5, 0.4648], ["C", 0.0, 0.8333, 0.4648], ["C", 0.0, 0.3333, 0.4648], ["Si", 0.1667, 0.6667, 0.4244], ["Si", 0.3333, 0.0, 0.4244], ["Si", 0.1667, 0.1667, 0.4244], ["Si", 0.3333, 0.5, 0.4244], ["Si", 0.5, 0.8333, 0.4244], ["Si", 0.5, 0.3333, 0.4244], ["Si", 0.6667, 0.6667, 0.4244], ["Si", 0.8333, 0.0, 0.4244], ["Si", 0.6667, 0.1667, 0.4244], ["Si", 0.8333, 0.5, 0.4244], ["Si", 0.0, 0.8333, 0.4244], ["Si", 0.0, 0.3333, 0.4244], ["C", 1.0, 0.5, 0.4111], ["C", 0.1667, 0.8333, 0.4111], ["C", 0.0, 0.0, 0.4111], ["C", 0.1667, 0.3333, 0.4111], ["C", 0.3333, 0.6667, 0.4111], ["C", 0.3333, 0.1667, 0.4111], ["C", 0.5, 0.5, 0.4111], ["C", 0.6667, 0.8333, 0.4111], ["C", 0.5, 1.0, 0.4111], ["C", 0.6667, 0.3333, 0.4111], ["C", 0.8333, 0.6667, 0.4111], ["C", 0.8333, 0.1667, 0.4111], ["Si", 1.0, 0.5, 0.3706], ["Si", 0.1667, 0.8333, 0.3706], ["Si", 0.0, 0.0, 0.3706], ["Si", 0.1667, 0.3333, 0.3706], ["Si", 0.3333, 0.6667, 0.3706], ["Si", 0.3333, 0.1667, 0.3706], ["Si", 0.5, 0.5, 0.3706], ["Si", 0.6667, 0.8333, 0.3706], ["Si", 0.5, 1.0, 0.3706], ["Si", 0.6667, 0.3333, 0.3706], ["Si", 0.8333, 0.6667, 0.3706], ["Si", 0.8333, 0.1667, 0.3706], ["C", 0.1667, 0.6667, 0.3571], ["C", 0.3333, 0.0, 0.3571], ["C", 0.1667, 0.1667, 0.3571], ["C", 0.3333, 0.5, 0.3571], ["C", 0.5, 0.8333, 0.3571], ["C", 0.5, 0.3333, 0.3571], ["C", 0.6667, 0.6667, 0.3571], ["C", 0.8333, 0.0, 0.3571], ["C", 0.6667, 0.1667, 0.3571], ["C", 0.8333, 0.5, 0.3571], ["C", 0.0, 0.8333, 0.3571], ["C", 0.0, 0.3333, 0.3571], ["H", 0.1667, 0.6667, 0.3342], ["H", 0.3333, 0.0, 0.3342], ["H", 0.1667, 0.1667, 0.3342], ["H", 0.3333, 0.5, 0.3342], ["H", 0.5, 0.8333, 0.3342], ["H", 0.5, 0.3333, 0.3342], ["H", 0.6667, 0.6667, 0.3342], ["H", 0.8333, 0.0, 0.3342], ["H", 0.6667, 0.1667, 0.3342], ["H", 0.8333, 0.5, 0.3342], ["H", 0.0, 0.8333, 0.3342], ["H", 0.0, 0.3333, 0.3342], ["Si", 0.998, 0.5038, 0.9987], ["Si", 0.1686, 0.8375, 0.9999], ["Si", 0.9977, 0.0017, 0.0007], ["Si", 0.1629, 0.332, 0.9996], ["Si", 0.3345, 0.674, 0.9982], ["Si", 0.3319, 0.169, 0.0003], ["Si", 0.494, 0.4976, 0.9989], ["Si", 0.6629, 0.831, 0.9991], ["Si", 0.5, 0.005, 0.0022], ["Si", 0.6701, 0.3367, 0.001], ["Si", 0.8346, 0.6695, 0.9993], ["Si", 0.8315, 0.1673, 0.0006], ["C", 0.1659, 0.6688, 0.0126], ["C", 0.3317, 0.0031, 0.0142], ["C", 0.1652, 0.168, 0.014], ["C", 0.3299, 0.5023, 0.0122], ["C", 0.5007, 0.8359, 0.0136], ["C", 0.5002, 0.3349, 0.0131], ["C", 0.6634, 0.6651, 0.0122], ["C", 0.8291, 0.9987, 0.0132], ["C", 0.6679, 0.1692, 0.0144], ["C", 0.8346, 0.5039, 0.014], ["C", 0.0012, 0.8366, 0.0133], ["C", 0.9987, 0.3358, 0.0129], ["Si", 0.1664, 0.6667, 0.0533], ["Si", 0.3325, 0.0004, 0.0541], ["Si", 0.1665, 0.1669, 0.0539], ["Si", 0.3326, 0.5006, 0.0531], ["Si", 0.5003, 0.8333, 0.0537], ["Si", 0.5001, 0.3339, 0.0536], ["Si", 0.6658, 0.666, 0.0531], ["Si", 0.832, 0.9994, 0.0537], ["Si", 0.6672, 0.1672, 0.0543], ["Si", 0.834, 0.501, 0.0538], ["Si", 0.0005, 0.8338, 0.0536], ["Si", 0.0001, 0.3342, 0.0535], ["C", 0.1667, 0.5, 0.0672], ["C", 0.3333, 0.8333, 0.0672], ["C", 0.1667, 1.0, 0.0672], ["C", 0.3333, 0.3333, 0.0672], ["C", 0.5, 0.6667, 0.0672], ["C", 0.5, 0.1667, 0.0672], ["C", 0.6667, 0.5, 0.0672], ["C", 0.8333, 0.8333, 0.0672], ["C", 0.6667, 1.0, 0.0672], ["C", 0.8333, 0.3333, 0.0672], ["C", 0.0, 0.6667, 0.0672], ["C", 0.0, 0.1667, 0.0672], ["Si", 0.1667, 0.5, 0.1077], ["Si", 0.3333, 0.8333, 0.1077], ["Si", 0.1667, 1.0, 0.1077], ["Si", 0.3333, 0.3333, 0.1077], ["Si", 0.5, 0.6667, 0.1077], ["Si", 0.5, 0.1667, 0.1077], ["Si", 0.6667, 0.5, 0.1077], ["Si", 0.8333, 0.8333, 0.1077], ["Si", 0.6667, 1.0, 0.1077], ["Si", 0.8333, 0.3333, 0.1077], ["Si", 0.0, 0.6667, 0.1077], ["Si", 0.0, 0.1667, 0.1077], ["C", 0.1667, 0.6667, 0.1212], ["C", 0.3333, 0.0, 0.1212], ["C", 0.1667, 0.1667, 0.1212], ["C", 0.3333, 0.5, 0.1212], ["C", 0.5, 0.8333, 0.1212], ["C", 0.5, 0.3333, 0.1212], ["C", 0.6667, 0.6667, 0.1212], ["C", 0.8333, 0.0, 0.1212], ["C", 0.6667, 0.1667, 0.1212], ["C", 0.8333, 0.5, 0.1212], ["C", 0.0, 0.8333, 0.1212], ["C", 0.0, 0.3333, 0.1212], ["Si", 0.1667, 0.6667, 0.1615], ["Si", 0.3333, 0.0, 0.1615], ["Si", 0.1667, 0.1667, 0.1615], ["Si", 0.3333, 0.5, 0.1615], ["Si", 0.5, 0.8333, 0.1615], ["Si", 0.5, 0.3333, 0.1615], ["Si", 0.6667, 0.6667, 0.1615], ["Si", 0.8333, 0.0, 0.1615], ["Si", 0.6667, 0.1667, 0.1615], ["Si", 0.8333, 0.5, 0.1615], ["Si", 0.0, 0.8333, 0.1615], ["Si", 0.0, 0.3333, 0.1615], ["C", 1.0, 0.5, 0.1748], ["C", 0.1667, 0.8333, 0.1748], ["C", 0.0, 0.0, 0.1748], ["C", 0.1667, 0.3333, 0.1748], ["C", 0.3333, 0.6667, 0.1748], ["C", 0.3333, 0.1667, 0.1748], ["C", 0.5, 0.5, 0.1748], ["C", 0.6667, 0.8333, 0.1748], ["C", 0.5, 1.0, 0.1748], ["C", 0.6667, 0.3333, 0.1748], ["C", 0.8333, 0.6667, 0.1748], ["C", 0.8333, 0.1667, 0.1748], ["Si", 1.0, 0.5, 0.2153], ["Si", 0.1667, 0.8333, 0.2153], ["Si", 0.0, 0.0, 0.2153], ["Si", 0.1667, 0.3333, 0.2153], ["Si", 0.3333, 0.6667, 0.2153], ["Si", 0.3333, 0.1667, 0.2153], ["Si", 0.5, 0.5, 0.2153], ["Si", 0.6667, 0.8333, 0.2153], ["Si", 0.5, 1.0, 0.2153], ["Si", 0.6667, 0.3333, 0.2153], ["Si", 0.8333, 0.6667, 0.2153], ["Si", 0.8333, 0.1667, 0.2153], ["C", 0.1667, 0.6667, 0.2288], ["C", 0.3333, 0.0, 0.2288], ["C", 0.1667, 0.1667, 0.2288], ["C", 0.3333, 0.5, 0.2288], ["C", 0.5, 0.8333, 0.2288], ["C", 0.5, 0.3333, 0.2288], ["C", 0.6667, 0.6667, 0.2288], ["C", 0.8333, 0.0, 0.2288], ["C", 0.6667, 0.1667, 0.2288], ["C", 0.8333, 0.5, 0.2288], ["C", 0.0, 0.8333, 0.2288], ["C", 0.0, 0.3333, 0.2288], ["H", 0.1667, 0.6667, 0.2517], ["H", 0.3333, 0.0, 0.2517], ["H", 0.1667, 0.1667, 0.2517], ["H", 0.3333, 0.5, 0.2517], ["H", 0.5, 0.8333, 0.2517], ["H", 0.5, 0.3333, 0.2517], ["H", 0.6667, 0.6667, 0.2517], ["H", 0.8333, 0.0, 0.2517], ["H", 0.6667, 0.1667, 0.2517], ["H", 0.8333, 0.5, 0.2517], ["H", 0.0, 0.8333, 0.2517], ["H", 0.0, 0.3333, 0.2517], ["O", 0.8266, 0.9683, 0.9159], ["Ta", 0.6942, 0.4998, 0.6502], ["O", 0.0997, 0.4366, 0.7962], ["Ta", 0.3658, 0.8798, 0.9399], ["O", 0.7312, 0.104, 0.8017], ["O", 0.2143, 0.6963, 0.9157], ["O", 0.1197, 0.5461, 0.7399], ["Ta", 0.6577, 0.9668, 0.6983], ["O", 0.5004, 0.9887, 0.6206], ["O", 0.1502, 0.1635, 0.9197], ["O", 0.8698, 0.5757, 0.6676], ["O", 0.5532, 0.7953, 0.8167], ["O", 0.2532, 0.6835, 0.69], ["O", 0.2749, 0.4424, 0.9145], ["Ta", 0.1881, 0.4477, 0.7627], ["O", 0.5401, 0.9115, 0.9204], ["O", 0.4983, 0.8752, 0.7248], ["O", 0.9865, 0.5027, 0.9634], ["Ta", 0.6627, 0.2173, 0.7839], ["O", 0.3703, 0.0646, 0.6902], ["O", 0.1546, 0.3093, 0.9644], ["O", 0.2226, 0.8604, 0.7347], ["O", 0.96, 0.2876, 0.9195], ["Dy", 0.5399, 0.079, 0.8835], ["O", 0.5816, 0.3531, 0.6771], ["O", 0.4677, 0.2999, 0.816], ["Dy", 0.0653, 0.5811, 0.8234], ["O", 0.8503, 0.6812, 0.9654], ["O", 0.1953, 0.0695, 0.792], ["O", 0.4619, 0.4741, 0.9642], ["O", 0.0104, 0.4989, 0.6221], ["O", 0.1422, 0.9175, 0.8425], ["O", 0.09, 0.2563, 0.7468], ["O", 0.6842, 0.0157, 0.8604], ["O", 0.3706, 0.639, 0.7556], ["O", 0.8368, 0.9839, 0.6787], ["O", 0.974, 0.8097, 0.8949], ["O", 0.4887, 0.0135, 0.9679], ["Dy", 0.9051, 0.8393, 0.6552], ["O", 0.8107, 0.8952, 0.786], ["O", 0.6905, 0.3338, 0.9668], ["O", 0.9919, 0.7654, 0.7874], ["O", 0.348, 0.7056, 0.9641], ["Dy", 0.0005, 0.7053, 0.9339], ["O", 0.6571, 0.5831, 0.8044], ["O", 0.1211, 0.1124, 0.6913], ["O", 0.5753, 0.3446, 0.762], ["O", 0.4373, 0.0258, 0.841], ["Ta", 0.2988, 0.9648, 0.8146], ["Ta", 0.6489, 0.4469, 0.8299], ["O", 0.3515, 0.4111, 0.7753], ["Ta", 0.527, 0.6956, 0.6416], ["Ta", 0.9974, 0.9265, 0.7771], ["O", 0.1554, 0.8252, 0.6226], ["Ta", 0.8227, 0.331, 0.9384], ["O", 0.6431, 0.1227, 0.6871], ["O", 0.3279, 0.1826, 0.9654], ["O", 0.6428, 0.5643, 0.8624], ["O", 0.6612, 0.6541, 0.6651], ["Ta", 0.7218, 0.9565, 0.8272], ["O", 0.3285, 0.1675, 0.7379], ["O", 0.7191, 0.2245, 0.7475], ["Dy", 0.5753, 0.691, 0.7805], ["O", 0.9919, 0.0057, 0.6224], ["O", 0.3462, 0.9894, 0.912], ["O", 0.8393, 0.1749, 0.9651], ["O", 0.5361, 0.811, 0.6722], ["O", 0.4507, 0.0859, 0.7841], ["O", 0.184, 0.8438, 0.9644], ["O", 0.3446, 0.1676, 0.6216], ["O", 0.6691, 0.2141, 0.9168], ["O", 0.0801, 0.8434, 0.6818], ["Dy", 0.9975, 0.199, 0.6473], ["O", 0.0243, 0.9621, 0.7374], ["O", 0.1722, 0.3361, 0.6212], ["O", 0.4833, 0.701, 0.8922], ["O", 0.6732, 0.8314, 0.6192], ["O", 0.6372, 0.3301, 0.8668], ["Ta", 0.2911, 0.732, 0.7273], ["O", 0.7915, 0.0218, 0.73], ["Ta", 0.1912, 0.9882, 0.708], ["Ta", 0.9807, 0.1348, 0.9363], ["O", 0.8323, 0.4952, 0.9141], ["O", 0.9859, 0.2735, 0.6923], ["O", 0.6763, 0.6463, 0.9157], ["O", 0.9862, 0.0116, 0.9662], ["O", 0.3549, 0.6647, 0.6221], ["Ta", 0.6459, 0.8054, 0.9232], ["O", 0.828, 0.1674, 0.6208], ["O", 0.7703, 0.3849, 0.8084], ["O", 0.1831, 0.5584, 0.8595], ["O", 0.5187, 0.5185, 0.6219], ["O", 0.476, 0.344, 0.9129], ["Ta", 0.3829, 0.2524, 0.7751], ["O", 0.8633, 0.9086, 0.8426], ["O", 0.2492, 0.7788, 0.8072], ["O", 0.8984, 0.619, 0.8444], ["Dy", 0.1045, 0.6615, 0.654], ["Ta", 0.6545, 0.4706, 0.8962], ["Ta", 0.9836, 0.1356, 0.7149], ["O", 0.6634, 0.3469, 0.6219], ["Ta", 0.2832, 0.5942, 0.894], ["O", 0.823, 0.665, 0.6202], ["Ta", 0.9552, 0.8081, 0.8566], ["Dy", 0.4873, 0.1369, 0.6479], ["O", 0.6543, 0.8171, 0.9634], ["Ta", 0.3258, 0.321, 0.9389], ["Dy", 0.5554, 0.2339, 0.7174]]}, "structure_after_r2scan": {"lattice_angstrom": [[9.228, 5.328, 0.0], [-9.228, 5.328, 0.0], [0.0, 0.0, 46.77]], "sites_fractional": [["Si", 0.0022, 0.497, 0.587], ["Si", 0.1636, 0.8323, 0.5873], ["Si", 0.0014, 0.0021, 0.5856], ["Si", 0.1672, 0.3329, 0.5866], ["Si", 0.3357, 0.6662, 0.586], ["Si", 0.3341, 0.1651, 0.5873], ["Si", 0.5003, 0.4997, 0.585], ["Si", 0.669, 0.8338, 0.5826], ["Si", 0.4982, 0.9968, 0.5862], ["Si", 0.6684, 0.3373, 0.5854], ["Si", 0.8333, 0.6669, 0.5849], ["Si", 0.8304, 0.1673, 0.5861], ["C", 0.1688, 0.6673, 0.5737], ["C", 0.331, 0.9972, 0.5731], ["C", 0.1688, 0.167, 0.5729], ["C", 0.3338, 0.5002, 0.5728], ["C", 0.5003, 0.8321, 0.5721], ["C", 0.5001, 0.3336, 0.5728], ["C", 0.6671, 0.6656, 0.5714], ["C", 0.8343, 0.0017, 0.5722], ["C", 0.6642, 0.1676, 0.5729], ["C", 0.8362, 0.501, 0.5728], ["C", 0.9996, 0.8341, 0.5727], ["C", 0.9998, 0.3318, 0.5724], ["Si", 0.1674, 0.6669, 0.5327], ["Si", 0.3324, 0.9993, 0.5327], ["Si", 0.1671, 0.1665, 0.5325], ["Si", 0.3331, 0.4999, 0.5322], ["Si", 0.4993, 0.8329, 0.5318], ["Si", 0.4996, 0.333, 0.5323], ["Si", 0.6666, 0.666, 0.5315], ["Si", 0.834, 0.0009, 0.5319], ["Si", 0.6661, 0.1671, 0.5324], ["Si", 0.834, 0.4997, 0.5322], ["Si", 0.0003, 0.8338, 0.5322], ["Si", 0.9998, 0.333, 0.5324], ["C", 0.1667, 0.5, 0.5188], ["C", 0.3333, 0.8333, 0.5188], ["C", 0.1667, 1.0, 0.5188], ["C", 0.3333, 0.3333, 0.5188], ["C", 0.5, 0.6667, 0.5188], ["C", 0.5, 0.1667, 0.5188], ["C", 0.6667, 0.5, 0.5188], ["C", 0.8333, 0.8333, 0.5188], ["C", 0.6667, 1.0, 0.5188], ["C", 0.8333, 0.3333, 0.5188], ["C", 0.0, 0.6667, 0.5188], ["C", 0.0, 0.1667, 0.5188], ["Si", 0.1667, 0.5, 0.4783], ["Si", 0.3333, 0.8333, 0.4783], ["Si", 0.1667, 1.0, 0.4783], ["Si", 0.3333, 0.3333, 0.4783], ["Si", 0.5, 0.6667, 0.4783], ["Si", 0.5, 0.1667, 0.4783], ["Si", 0.6667, 0.5, 0.4783], ["Si", 0.8333, 0.8333, 0.4783], ["Si", 0.6667, 1.0, 0.4783], ["Si", 0.8333, 0.3333, 0.4783], ["Si", 0.0, 0.6667, 0.4783], ["Si", 0.0, 0.1667, 0.4783], ["C", 0.1667, 0.6667, 0.4648], ["C", 0.3333, 0.0, 0.4648], ["C", 0.1667, 0.1667, 0.4648], ["C", 0.3333, 0.5, 0.4648], ["C", 0.5, 0.8333, 0.4648], ["C", 0.5, 0.3333, 0.4648], ["C", 0.6667, 0.6667, 0.4648], ["C", 0.8333, 0.0, 0.4648], ["C", 0.6667, 0.1667, 0.4648], ["C", 0.8333, 0.5, 0.4648], ["C", 0.0, 0.8333, 0.4648], ["C", 0.0, 0.3333, 0.4648], ["Si", 0.1667, 0.6667, 0.4244], ["Si", 0.3333, 0.0, 0.4244], ["Si", 0.1667, 0.1667, 0.4244], ["Si", 0.3333, 0.5, 0.4244], ["Si", 0.5, 0.8333, 0.4244], ["Si", 0.5, 0.3333, 0.4244], ["Si", 0.6667, 0.6667, 0.4244], ["Si", 0.8333, 0.0, 0.4244], ["Si", 0.6667, 0.1667, 0.4244], ["Si", 0.8333, 0.5, 0.4244], ["Si", 0.0, 0.8333, 0.4244], ["Si", 0.0, 0.3333, 0.4244], ["C", 1.0, 0.5, 0.4111], ["C", 0.1667, 0.8333, 0.4111], ["C", 0.0, 0.0, 0.4111], ["C", 0.1667, 0.3333, 0.4111], ["C", 0.3333, 0.6667, 0.4111], ["C", 0.3333, 0.1667, 0.4111], ["C", 0.5, 0.5, 0.4111], ["C", 0.6667, 0.8333, 0.4111], ["C", 0.5, 1.0, 0.4111], ["C", 0.6667, 0.3333, 0.4111], ["C", 0.8333, 0.6667, 0.4111], ["C", 0.8333, 0.1667, 0.4111], ["Si", 1.0, 0.5, 0.3706], ["Si", 0.1667, 0.8333, 0.3706], ["Si", 0.0, 0.0, 0.3706], ["Si", 0.1667, 0.3333, 0.3706], ["Si", 0.3333, 0.6667, 0.3706], ["Si", 0.3333, 0.1667, 0.3706], ["Si", 0.5, 0.5, 0.3706], ["Si", 0.6667, 0.8333, 0.3706], ["Si", 0.5, 1.0, 0.3706], ["Si", 0.6667, 0.3333, 0.3706], ["Si", 0.8333, 0.6667, 0.3706], ["Si", 0.8333, 0.1667, 0.3706], ["C", 0.1667, 0.6667, 0.3571], ["C", 0.3333, 0.0, 0.3571], ["C", 0.1667, 0.1667, 0.3571], ["C", 0.3333, 0.5, 0.3571], ["C", 0.5, 0.8333, 0.3571], ["C", 0.5, 0.3333, 0.3571], ["C", 0.6667, 0.6667, 0.3571], ["C", 0.8333, 0.0, 0.3571], ["C", 0.6667, 0.1667, 0.3571], ["C", 0.8333, 0.5, 0.3571], ["C", 0.0, 0.8333, 0.3571], ["C", 0.0, 0.3333, 0.3571], ["H", 0.1667, 0.6667, 0.3342], ["H", 0.3333, 0.0, 0.3342], ["H", 0.1667, 0.1667, 0.3342], ["H", 0.3333, 0.5, 0.3342], ["H", 0.5, 0.8333, 0.3342], ["H", 0.5, 0.3333, 0.3342], ["H", 0.6667, 0.6667, 0.3342], ["H", 0.8333, 0.0, 0.3342], ["H", 0.6667, 0.1667, 0.3342], ["H", 0.8333, 0.5, 0.3342], ["H", 0.0, 0.8333, 0.3342], ["H", 0.0, 0.3333, 0.3342], ["Si", 0.9976, 0.5014, 0.9987], ["Si", 0.1675, 0.8348, 0.0007], ["Si", 0.9977, 0.9997, 0.0008], ["Si", 0.163, 0.3293, 0.9998], ["Si", 0.3338, 0.671, 0.9988], ["Si", 0.332, 0.1666, 0.0007], ["Si", 0.4946, 0.496, 0.9993], ["Si", 0.6628, 0.83, 0.9995], ["Si", 0.5, 0.0027, 0.0025], ["Si", 0.6691, 0.334, 0.001], ["Si", 0.8344, 0.6676, 0.9991], ["Si", 0.8312, 0.1652, 0.001], ["C", 0.1652, 0.6662, 0.0127], ["C", 0.3318, 0.0009, 0.0143], ["C", 0.1652, 0.1659, 0.014], ["C", 0.3299, 0.5002, 0.0122], ["C", 0.5004, 0.834, 0.0137], ["C", 0.5004, 0.3332, 0.0132], ["C", 0.6638, 0.6639, 0.012], ["C", 0.8293, 0.9974, 0.0133], ["C", 0.6674, 0.1672, 0.0145], ["C", 0.8338, 0.5019, 0.0136], ["C", 0.0005, 0.8346, 0.0133], ["C", 0.9988, 0.334, 0.0127], ["Si", 0.166, 0.6659, 0.0534], ["Si", 0.3324, 0.0001, 0.0543], ["Si", 0.1664, 0.1663, 0.054], ["Si", 0.3324, 0.5001, 0.0532], ["Si", 0.5002, 0.833, 0.0539], ["Si", 0.5003, 0.3336, 0.0537], ["Si", 0.6659, 0.6657, 0.0532], ["Si", 0.832, 0.9992, 0.0538], ["Si", 0.6671, 0.1668, 0.0544], ["Si", 0.8337, 0.5006, 0.0537], ["Si", 0.0003, 0.8335, 0.0537], ["Si", 0.0001, 0.3339, 0.0535], ["C", 0.1667, 0.5, 0.0672], ["C", 0.3333, 0.8333, 0.0672], ["C", 0.1667, 1.0, 0.0672], ["C", 0.3333, 0.3333, 0.0672], ["C", 0.5, 0.6667, 0.0672], ["C", 0.5, 0.1667, 0.0672], ["C", 0.6667, 0.5, 0.0672], ["C", 0.8333, 0.8333, 0.0672], ["C", 0.6667, 1.0, 0.0672], ["C", 0.8333, 0.3333, 0.0672], ["C", 0.0, 0.6667, 0.0672], ["C", 0.0, 0.1667, 0.0672], ["Si", 0.1667, 0.5, 0.1077], ["Si", 0.3333, 0.8333, 0.1077], ["Si", 0.1667, 1.0, 0.1077], ["Si", 0.3333, 0.3333, 0.1077], ["Si", 0.5, 0.6667, 0.1077], ["Si", 0.5, 0.1667, 0.1077], ["Si", 0.6667, 0.5, 0.1077], ["Si", 0.8333, 0.8333, 0.1077], ["Si", 0.6667, 1.0, 0.1077], ["Si", 0.8333, 0.3333, 0.1077], ["Si", 0.0, 0.6667, 0.1077], ["Si", 0.0, 0.1667, 0.1077], ["C", 0.1667, 0.6667, 0.1212], ["C", 0.3333, 0.0, 0.1212], ["C", 0.1667, 0.1667, 0.1212], ["C", 0.3333, 0.5, 0.1212], ["C", 0.5, 0.8333, 0.1212], ["C", 0.5, 0.3333, 0.1212], ["C", 0.6667, 0.6667, 0.1212], ["C", 0.8333, 0.0, 0.1212], ["C", 0.6667, 0.1667, 0.1212], ["C", 0.8333, 0.5, 0.1212], ["C", 0.0, 0.8333, 0.1212], ["C", 0.0, 0.3333, 0.1212], ["Si", 0.1667, 0.6667, 0.1615], ["Si", 0.3333, 0.0, 0.1615], ["Si", 0.1667, 0.1667, 0.1615], ["Si", 0.3333, 0.5, 0.1615], ["Si", 0.5, 0.8333, 0.1615], ["Si", 0.5, 0.3333, 0.1615], ["Si", 0.6667, 0.6667, 0.1615], ["Si", 0.8333, 0.0, 0.1615], ["Si", 0.6667, 0.1667, 0.1615], ["Si", 0.8333, 0.5, 0.1615], ["Si", 0.0, 0.8333, 0.1615], ["Si", 0.0, 0.3333, 0.1615], ["C", 1.0, 0.5, 0.1748], ["C", 0.1667, 0.8333, 0.1748], ["C", 0.0, 0.0, 0.1748], ["C", 0.1667, 0.3333, 0.1748], ["C", 0.3333, 0.6667, 0.1748], ["C", 0.3333, 0.1667, 0.1748], ["C", 0.5, 0.5, 0.1748], ["C", 0.6667, 0.8333, 0.1748], ["C", 0.5, 1.0, 0.1748], ["C", 0.6667, 0.3333, 0.1748], ["C", 0.8333, 0.6667, 0.1748], ["C", 0.8333, 0.1667, 0.1748], ["Si", 1.0, 0.5, 0.2153], ["Si", 0.1667, 0.8333, 0.2153], ["Si", 0.0, 0.0, 0.2153], ["Si", 0.1667, 0.3333, 0.2153], ["Si", 0.3333, 0.6667, 0.2153], ["Si", 0.3333, 0.1667, 0.2153], ["Si", 0.5, 0.5, 0.2153], ["Si", 0.6667, 0.8333, 0.2153], ["Si", 0.5, 1.0, 0.2153], ["Si", 0.6667, 0.3333, 0.2153], ["Si", 0.8333, 0.6667, 0.2153], ["Si", 0.8333, 0.1667, 0.2153], ["C", 0.1667, 0.6667, 0.2288], ["C", 0.3333, 0.0, 0.2288], ["C", 0.1667, 0.1667, 0.2288], ["C", 0.3333, 0.5, 0.2288], ["C", 0.5, 0.8333, 0.2288], ["C", 0.5, 0.3333, 0.2288], ["C", 0.6667, 0.6667, 0.2288], ["C", 0.8333, 0.0, 0.2288], ["C", 0.6667, 0.1667, 0.2288], ["C", 0.8333, 0.5, 0.2288], ["C", 0.0, 0.8333, 0.2288], ["C", 0.0, 0.3333, 0.2288], ["H", 0.1667, 0.6667, 0.2517], ["H", 0.3333, 0.0, 0.2517], ["H", 0.1667, 0.1667, 0.2517], ["H", 0.3333, 0.5, 0.2517], ["H", 0.5, 0.8333, 0.2517], ["H", 0.5, 0.3333, 0.2517], ["H", 0.6667, 0.6667, 0.2517], ["H", 0.8333, 0.0, 0.2517], ["H", 0.6667, 0.1667, 0.2517], ["H", 0.8333, 0.5, 0.2517], ["H", 0.0, 0.8333, 0.2517], ["H", 0.0, 0.3333, 0.2517], ["O", 0.8278, 0.9697, 0.9163], ["Ta", 0.723, 0.5078, 0.6513], ["O", 0.1451, 0.4118, 0.7959], ["Ta", 0.3618, 0.8718, 0.9415], ["O", 0.7405, 0.0841, 0.8077], ["O", 0.2148, 0.6915, 0.9158], ["O", 0.1625, 0.5339, 0.7416], ["Ta", 0.7, 0.9579, 0.699], ["O", 0.4962, 0.9868, 0.6206], ["O", 0.1538, 0.1604, 0.9196], ["O", 0.9061, 0.5968, 0.6662], ["O", 0.5589, 0.7665, 0.8125], ["O", 0.2913, 0.649, 0.6878], ["O", 0.2796, 0.4397, 0.9166], ["Ta", 0.2297, 0.4253, 0.7616], ["O", 0.5347, 0.9067, 0.9203], ["O", 0.5397, 0.8544, 0.725], ["O", 0.9857, 0.4996, 0.9631], ["Ta", 0.6737, 0.1964, 0.7871], ["O", 0.4179, 0.0586, 0.69], ["O", 0.155, 0.3042, 0.9645], ["O", 0.2675, 0.8379, 0.7322], ["O", 0.9649, 0.2871, 0.9198], ["Dy", 0.5164, 0.0734, 0.8852], ["O", 0.6266, 0.3527, 0.6779], ["O", 0.5449, 0.2792, 0.8115], ["Dy", 0.0872, 0.5445, 0.8214], ["O", 0.8507, 0.6786, 0.965], ["O", 0.2215, 0.066, 0.7903], ["O", 0.465, 0.4718, 0.9643], ["O", 0.0114, 0.4965, 0.6214], ["O", 0.0929, 0.8849, 0.8317], ["O", 0.139, 0.2404, 0.7442], ["O", 0.6146, 0.9631, 0.8616], ["O", 0.4151, 0.6049, 0.7498], ["O", 0.8773, 0.9733, 0.6779], ["O", 0.9894, 0.7932, 0.8911], ["O", 0.491, 0.0088, 0.9679], ["Dy", 0.9746, 0.8432, 0.652], ["O", 0.8377, 0.8537, 0.7825], ["O", 0.6875, 0.3268, 0.9666], ["O", 0.0488, 0.7543, 0.7803], ["O", 0.3456, 0.6995, 0.9644], ["Dy", 0.0045, 0.705, 0.9342], ["O", 0.6835, 0.5674, 0.8069], ["O", 0.1598, 0.0851, 0.6887], ["O", 0.6113, 0.3249, 0.7602], ["O", 0.3826, 0.0181, 0.8464], ["Ta", 0.2866, 0.9364, 0.8143], ["Ta", 0.7089, 0.4449, 0.8305], ["O", 0.3921, 0.3923, 0.7773], ["Ta", 0.5303, 0.6865, 0.6419], ["Ta", 0.0301, 0.9075, 0.775], ["O", 0.1432, 0.8199, 0.6226], ["Ta", 0.823, 0.3227, 0.9395], ["O", 0.6979, 0.1209, 0.6891], ["O", 0.3299, 0.1776, 0.9656], ["O", 0.7171, 0.5933, 0.8629], ["O", 0.6552, 0.6318, 0.6654], ["Ta", 0.6961, 0.9246, 0.8319], ["O", 0.3676, 0.1492, 0.7375], ["O", 0.725, 0.1749, 0.7518], ["Dy", 0.6119, 0.6716, 0.7782], ["O", 0.9986, 0.0044, 0.621], ["O", 0.3356, 0.9832, 0.9146], ["O", 0.838, 0.1707, 0.9652], ["O", 0.5723, 0.8206, 0.6712], ["O", 0.4578, 0.0498, 0.7868], ["O", 0.1829, 0.8392, 0.9651], ["O", 0.3483, 0.1649, 0.6218], ["O", 0.6793, 0.2179, 0.9145], ["O", 0.1402, 0.8297, 0.6801], ["Dy", 0.9932, 0.1847, 0.6459], ["O", 0.0668, 0.9462, 0.7355], ["O", 0.1681, 0.3328, 0.621], ["O", 0.4842, 0.6939, 0.8927], ["O", 0.6655, 0.8224, 0.6184], ["O", 0.6345, 0.3344, 0.8668], ["Ta", 0.3324, 0.7059, 0.7247], ["O", 0.8413, 0.0105, 0.7295], ["Ta", 0.236, 0.9697, 0.7077], ["Ta", 0.9882, 0.1364, 0.9369], ["O", 0.836, 0.4937, 0.9151], ["O", 0.0324, 0.2633, 0.6915], ["O", 0.6789, 0.6477, 0.9153], ["O", 0.9875, 0.0072, 0.9661], ["O", 0.3531, 0.6674, 0.6229], ["Ta", 0.6467, 0.8087, 0.9236], ["O", 0.8243, 0.1644, 0.6206], ["O", 0.8187, 0.3735, 0.8077], ["O", 0.1881, 0.5323, 0.8608], ["O", 0.5131, 0.5166, 0.6207], ["O", 0.4817, 0.3455, 0.9127], ["Ta", 0.4172, 0.2308, 0.7746], ["O", 0.8382, 0.8845, 0.8471], ["O", 0.2664, 0.7565, 0.8139], ["O", 0.923, 0.5917, 0.8407], ["Dy", 0.1491, 0.6549, 0.6508], ["Ta", 0.6674, 0.4778, 0.898], ["Ta", 0.028, 0.1176, 0.712], ["O", 0.6703, 0.3536, 0.6215], ["Ta", 0.2846, 0.5865, 0.8953], ["O", 0.8266, 0.6668, 0.6201], ["Ta", 0.9282, 0.7689, 0.8548], ["Dy", 0.5032, 0.1484, 0.6466], ["O", 0.6552, 0.8182, 0.9636], ["Ta", 0.3321, 0.3175, 0.9395], ["Dy", 0.6003, 0.2225, 0.7169]]}, "definitions": "The barrier for holes is the channel's valence edge less the insulator's, and that for electrons is the insulator's conduction edge less the channel's. By our own rule, the glass's valence edge passes over one filled level for every 20 anions, which in oxides usually puts it 0.2 to 0.7 eV under the highest, and with nitrogen can put it further. Its conduction edge passes over up to as many empty levels that are spread over fewer than ten atoms.", "run_times": ["r²SCAN and HSE06 on the channel's crystal in our DFT code (8 atoms): 8 s on 16 vCPUs (Intel Xeon).", "melt, quench and vibrations of the glass with PET-MAD, 6 runs (96 atoms): 2,187 to 2,338 s each on 4 vCPUs (AMD EPYC).", "r²SCAN relaxation of the glass in our DFT code, 6 runs (96 atoms): 128 to 1,449 s each on 16 vCPUs (AMD EPYC, Intel Xeon).", "levels of the glass in our DFT code, once with HSE06 and twice with dielectric-dependent PBE0, 6 runs (96 atoms): 197 to 603 s each on 16 vCPUs (AMD EPYC, Intel Xeon).", "melt and quench of the insulator on the channel with PET-MAD, 10 runs (276 atoms): 785 to 4,200 s each on 16 vCPUs (AMD EPYC, Intel Xeon).", "r²SCAN relaxation of the stack in our DFT code, 10 runs (372 atoms): 225 to 740 s each on 16 vCPUs (Intel Xeon)."]}